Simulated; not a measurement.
{"formula": "MgNi2O4", "space_group": "I4_1/a", "property": "pair of antisites", "of": {"defect": "Mg and Ni on each other's sites", "charge": 0}, "method": {"name": "r²SCAN+U (U = 2.4 eV on Ni) supercell, relaxed in a fixed cell", "program": "dft", "known_error": "It wasn't checked against measurement; in our tests larger cells changed it by up to 0.52 eV, and may change it by more where the two atoms aren't neighbours or leave their sites."}, "notes": ["Two nearby atoms of unlike elements, from among Mg and Ni, were exchanged in a ferromagnetic supercell of 84 atoms that repeats every 10.0 Å, and all atoms were relaxed in the fixed cell.", "Only the neutral defect was calculated, though in a crystal with a gap a charged one may cost less.", "The remaining notes are on the crystal's structure and ground state.", "In our tests on oxides, the gap in r²SCAN with a U missed measured ones by 0.5 eV on average, and was about as often too wide as too narrow.", "r²SCAN+U can choose the wrong magnetic order, or give one to a crystal that really has none."], "caution": "Some of these results are doubtful; see the notes after them.", "values": {"energy_to_exchange_two_nearby_atoms_eV": 0.53}, "structure": {"origin_choice": 2, "cell": {"a": 5.871, "c": 8.061}, "sites": [["Mg", "4a", 0, 0.25, 0.125], ["Ni", "8d", 0, 0, 0.5], ["O", "16f", 0.0265, 0.0212, 0.7339]], "relaxed_in": "r²SCAN+U (U = 2.4 eV on Ni)", "starting_structure": "a calculated one from the Materials Project"}, "ground_state": {"method": "r²SCAN+U", "program": "dft", "energy_above_hull_meV_per_atom": 33, "magnetic_order": "ferromagnetic"}, "notes_on_the_results": {"notes": ["The cheapest pair is Mg–Ni (3.43 Å), whose exchange takes 0.53 eV.", "The mean distance to the atoms that were nearest to each site goes from 1.96 to 1.93 Å with Ni on Mg's site (4 O) and from 1.89 to 2.03 Å with Mg on Ni's site (4 O).", "The exchanged atoms' moments: Ni −1.7 μB, against +1.0 on its own site. Each is counted in a sphere whose size follows the atom's shortest bond, so part of a change can come from that. It changes the crystal's net moment by −4.00 μB. The crystal's gap in r²SCAN+U is 0.37 eV, and the swap leaves no level deep in it, and no free electrons or holes.", "With a U, electrons can settle in several states. Those beside the swap weren't fully searched, and no start moved an electron between atoms, so a lower state may have been missed.", "A learned potential (PET-OMat) gave DFT its first guesses, and found no other low minimum by pushing the atoms around this pair, leaving aside any in which it goes back. Also relaxed: Mg–Ni (3.36 Å), 0.05 eV higher.", "The remaining notes are on the crystal's structure and ground state.", "Another structure of this formula, one from our own calculations in space group Imma, lies 30 meV per atom below the crystal."]}, "run_times": {"this_property": ["The learned potential PET-OMat, relaxations of a supercell with an antisite pair (84 atoms, 2 defect positions): 41 s on 16 vCPUs (AMD EPYC).", "r²SCAN+U relaxation in a fixed cell, 5 runs (84 atoms, 18 k-points, spin-polarised): from 2.3 min (6 steps) to 5.7 min (9 steps) on 16 vCPUs (AMD EPYC), summing to 19 min.", "r²SCAN+U single point, 5 runs (spin-polarised): from 26 s (14 atoms, 384 k-points) to 5.6 min (84 atoms, 4×4×4 k-mesh) on 16 vCPUs (AMD EPYC), summing to 17 min.", "r²SCAN+U single point (14 atoms, 108 k-points, spin-polarised): 31 s on 4 vCPUs (AMD EPYC).", "Together these used 9.7 vCPU-hours.", "Its runs, timed or not, include those on the perfect crystal."]}}